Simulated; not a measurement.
{"formula": "V5FeRu4", "space_group": "P4/mmm", "property": "relaxed structure and formation energy", "method": {"name": "r²SCAN", "program": "dft", "known_error": "On magnetic metals in our tests, it missed measured formation enthalpies by 0.08 eV per atom and volumes by 2% on average. Its competing phases and elements may have used any of our builds. Put on one zero, their energies agreed within 0.13 meV per atom in nine of ten, but about one magnetic run in fifty ended in another state."}, "notes": ["A learned potential took the relaxation's first steps, and DFT finished it. No distortion of lower symmetry was looked for, except any that an order of spins or orbitals brings, so the crystal may be unstable against one.", "The hull is built from a list of measured and predicted phases of these elements, in the same method. Most of those were relaxed by a learned potential and then loosely by DFT, which in a few left the potential's cell as it was.", "In our tests the cohesive energies of 22 transition metals missed by 0.4 eV per atom on average, and a compound carries its elements' errors in proportion.", "The states at the Fermi level are averaged over about 0.1 eV.", "A label such as V1 counts that element's sites, in the structure's order.", "The formation energy is relative to bcc V, ferromagnetic bcc Fe and hcp Ru.", "Our list of phases has no other structure of this formula, so none was compared.", "r²SCAN puts the magnetic metals Cr, Fe and Co too low in energy beside many of their compounds, so one that has been made can seem unstable, most of all where that element is among its competing phases. In our tests, the formation energies of CoSb, Co₂P, Zr₂Co, HfCo₂, FeGe, FeSi and Cr₃Si lay about 0.1 to 0.2 eV per atom above measured ones, but those of Pt's alloys with Cr or Fe (CrPt₃, FePt, FePt₃ and Fe₃Pt) lay about as far below.", "r²SCAN can give a metal moments that are too large, or that the real one lacks, and can choose the wrong order."], "values": {"formation_energy_eV_per_atom": -0.26, "energy_above_hull_meV_per_atom": 55, "cohesive_energy_eV_per_atom": 5.58, "band_gap_eV": 0.0, "states_at_fermi_level_per_eV_per_atom": 1.08, "unenhanced_sommerfeld_coefficient_mJ_per_K2_per_mol_of_atoms": 2.55, "density_g_per_cm3": 8.99, "volume_Å3_per_atom": 13.21, "magnetic_order": "ferrimagnetic", "kind_of_order_is_decided_in_this_method": true, "net_moment_μB_per_formula_unit": 1.09, "dimensions_of_bonding": 3, "is_polar": false, "nearest_neighbours_Å": {"V–Fe": 2.53, "V–Ru": 2.58}, "neighbours": {"V1": "8 Ru at 2.59 Å and 6 V (4 at 2.98 and 2 at 3.02 Å)", "V2": "8 Ru (4 at 2.59 and 4 at 2.60 Å) and 6 V (4 at 2.98, 1 at 3.01 and 1 at 3.02 Å)", "V3": "4 Fe at 2.53 Å, 4 Ru at 2.58 Å and 6 V (1 at 2.81, 4 at 2.98 and 1 at 3.01 Å)", "Fe": "8 V at 2.53 Å, 2 Ru at 2.90 Å and 4 Fe at 2.98 Å", "Ru1": "8 V at 2.59 Å and 6 Ru (4 at 2.98, 1 at 3.01 and 1 at 3.03 Å)", "Ru2": "8 V (4 at 2.58 and 4 at 2.60 Å), 1 Fe at 2.90 Å and 5 Ru (4 at 2.98 and 1 at 3.03 Å)"}, "lowest_mixture_of_other_formulas": [{"formula": "V5Ru3", "space_group": "Cmmm", "share_of_atoms": 0.677, "formation_energy_eV_per_atom": -0.367, "structure_is_from": "Alexandria"}, {"formula": "VFeRu2", "space_group": "Fm-3m", "share_of_atoms": 0.292, "formation_energy_eV_per_atom": -0.219, "structure_is_from": "the Materials Project"}, {"formula": "VFe7", "space_group": "I4/mmm", "share_of_atoms": 0.031, "formation_energy_eV_per_atom": -0.08, "structure_is_from": "our own calculations"}], "energy_above_that_mixture_meV_per_atom": 55}, "structure": {"cell": {"a": 2.98, "c": 14.867}, "sites": [["V", "1a", 0, 0, 0], ["V", "2g", 0, 0, 0.2028], ["V", "2g", 0, 0, 0.4056], ["Fe", "1d", 0.5, 0.5, 0.5], ["Ru", "2h", 0.5, 0.5, 0.1011], ["Ru", "2h", 0.5, 0.5, 0.305]], "relaxed_in": "r²SCAN", "before_relaxation": {"source": "a calculated one from the Alexandria database", "space_group": "P4/mmm", "cell": {"a": 2.986, "c": 14.93}, "sites": [["V", "1a", 0, 0, 0], ["V", "2g", 0, 0, 0.2053], ["V", "2g", 0, 0, 0.4098], ["Fe", "1d", 0.5, 0.5, 0.5], ["Ru", "2h", 0.5, 0.5, 0.1013], ["Ru", "2h", 0.5, 0.5, 0.3058]]}}, "run_times": {"relaxation_and_ground_state": ["The learned potential PET-OMat, first guess at the structure, which DFT may not use (10 atoms): 10 s on 4 vCPUs (AMD EPYC).", "r²SCAN single point, 29 runs (10 atoms): from 12 s (507 k-points, light settings) to 75 s (507 k-points, spin-polarised, light settings) on 4 vCPUs (AMD EPYC), summing to 17 min.", "r²SCAN single point, 10 runs (20 atoms, spin-polarised, light settings): from 31 s to 80 s (both of those: 200 k-points) on 16 vCPUs (AMD EPYC), summing to 7.7 min.", "r²SCAN relaxation, 3 runs (10 atoms, spin-polarised): from 15 s (324 k-points, 5 steps) to 23 s (676 k-points, 5 steps) on 16 vCPUs (AMD EPYC), summing to 60 s.", "r²SCAN single point, 8 runs (20 atoms, spin-polarised, light settings): from 27 s to 53 s (both of those: 200 k-points) on 16 vCPUs (AMD EPYC), summing to 5.3 min.", "r²SCAN single point, 2 runs (10 atoms, spin-polarised, light settings): 56 s (324 k-points) and 1.8 min (400 k-points) on 4 vCPUs (AMD EPYC).", "r²SCAN single point with band energies (10 atoms, 676 k-points, bands at 169 k-points, spin-polarised): 20 s on 16 vCPUs (AMD EPYC).", "Together these used 5.1 vCPU-hours."]}}